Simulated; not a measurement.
{"subject": "A step of wet etching: the Si–N bond of Si(NH₂)₃–NHBH₂, attacked in water by HF with H₃O⁺, with 3 further water molecules", "context": "The cluster is a free molecule that stands for one site of SiBN, with no lattice to hold it. The etchant is met in acidified HF. Clusters and etchants are crossed systematically, so this needn't be a workable etch, and one step's rate isn't a film's etch rate.", "cluster_smiles": "B[NH:2][Si:1](N)(N)N", "etchant_smiles": "[FH:3].[OH3+]", "numbered_atoms": "1 is the centre, 2 leaves it, and 3 or an atom like it attacks. Protons on N, O, S and halogens are free to move, so the names are of the starting forms.", "total_charge": 1, "method": {"search": "A learned potential (OrbMol-v2), with a correction for the solvent that we fitted to DFT, searched at random for the complexes, intermediates and saddles, with protons passing directly or by way of the other molecules. It kept only paths on which the named etchant breaks the named bond, though a water may bind the centre too, and which leave the cluster's other bonds whole. So an attack by another of the molecules, on another bond or on a capping group may be faster. Most of that search ran on a quicker network that we taught to copy the potential, which then refined the lowest. All structures are closed shells, so no path by way of radicals, or of the solid's own electrons and holes, was searched.", "structures_and_vibrations": "B3LYP-D4 in PySCF, in a C-PCM continuum of water with SMD's radii (but at least 2 Å for metals), then converged the lowest candidates, followed each saddle downhill to both its ends by relaxations in short steps, and gave the vibrations, by differences of its forces. Its basis is def2-SVP on H to F, and def2-TZVP on heavier atoms without the main groups' f functions, with diffuse functions on N, chalcogens and halogens. Every structure, vibration and energy here is from DFT or beyond. ", "energies": "Final energies are single points by PySCF, in the def2-TZVPD basis with density fitting, in SMD's continuum of water at 25 °C, with SMD18's radii for Br and I and at least 2 Å for each metal. Elements past Kr have def2's scalar-relativistic core potentials, and there is no other relativity, no spin–orbit coupling and no counterpoise correction. The second continuum is C-PCM, with 1.2 times the van der Waals radii (1.32 Å for H, and at least 2.4 Å for metals) and no surface tensions. The values in a vacuum are on the same structures. There most ions with two or more negative charges don't bind their last electrons, which only the basis holds in. CCSD(T) is a composite estimate of its basis limit in a vacuum, with ωB97M-V's solvation energy added: Hartree–Fock in quadruple zeta, MP2's correlation extrapolated from triple and quadruple zeta (both by PySCF), and Psi4's DLPNO-CCSD(T) less its local MP2 in triple zeta, with its normal cut-offs, but for a tight one on pairs and looser ones on triples. The bases are jun-cc-pV(n+d)Z for H, B to F and Al to Cl, cc-pwCVnZ for the d block, and aug-cc-pwCVnZ less its highest diffuse shell for the heavier p block, with core potentials from Cu on. The d block's outer cores and the heavier p block's d shells are correlated, and other cores are frozen. On 14 small reactions of ours, the local approximation was 0.014 eV (0.6% of their mean size) from canonical CCSD(T) on average, and at most 0.04 eV (3%), and bound every complex a little too weakly.", "charges_and_bond_orders": "Charges, Wiberg's bond orders (both in intrinsic atomic orbitals) and frontier levels are ωB97M-V's in SMD. Atoms are numbered by their lines in that point's own structure, and angles are in degrees.", "free_energies": "A free energy adds to each method's energy the zero-point and thermal terms of a rigid rotor and harmonic oscillator, with Grimme's free-rotor entropy for soft modes, at 1 mol/L. Each state is the lowest arrangement that was found for it, with no symmetry number or entropy of conformers, so values are for one bond. Changes of conformer and of hydrogen bonds, the moves of protons away from an intermediate's centre or within the reactants' and products' complexes, and a metal's uptake of water are all taken to be fast.", "barriers_and_rates": "The barrier is the largest rise in free energy along the path, from the separate reactants, their complex, or any intermediate that is reached before that rise's top. B3LYP-D4, with estimated thermal terms, judges which minima off the path are so reached. But where such a minimum seemed deep enough to raise the barrier, and its way in lay within about 30 kJ/mol of that top, ωB97M-V at 25 °C settles it for all methods. Every method's barrier is along the path that is lowest by ωB97M-V, which needn't be its own lowest. Rates are Eyring's, with no tunnelling or recrossing. The continuum is that of pure water at 25 °C at every temperature, which is a rough stand-in for a hot or concentrated bath, and its own entropy is counted in the energy. Bringing molecules together costs a gas's entropy here, so a barrier from the separate reactants probably grows too fast with temperature, by roughly 15 kJ/mol in 100 K, and these rates give no reliable activation energy."}, "known_errors": "These calculations missed their check against measurements, in every method. On 31 measured rates of molecules in water, ωB97M-V's barriers are 13 kJ/mol (17%) off on average, which is over a hundredfold in rate. It orders 49 of 53 clearly different pairs of molecules' rates rightly, but its differences are about as far off as the measured ones are large. Against 19 etch rates of Si, Ge and their compounds, each taken as one site's barrier, it's 27 kJ/mol (30%) off, and orders only 16 of 21 clear pairs rightly, so it doesn't predict selectivities. Its 22 activation energies are 30 kJ/mol (51%) too low on average. No molecule tested an oxidation, fluoride's attack on Si, or any bond of Si or Ge but Si–O, and nothing tested HfO₂, ZrO₂, a low-k film or any III–V compound but AlN. For Si–N bonds, ωB97M-V's barriers are 38 kJ/mol (40%) too low on average against six etch rates of silicon nitride, and they wrongly make it faster than silica in dilute HF. In our own tests, three new searches in place of the one, with an earlier and less thorough way of following them up, moved 102 barriers by 4 kJ/mol (6%) on average, 13 of them by over 10, and by at most 26. Converging and vibrating the structures again in a triple-zeta basis on every atom moved 21 smaller cases' barriers by 1.2 kJ/mol (1.4%) on average, and by at most 4. The forces leave out the grid's response. Adding it, on a finer grid, moved 34 structures' free energies by 0.3 kJ/mol on average (0.4% of a typical barrier), and by at most 3.", "separate_reactants": {"about": "The zero of every level is the cluster alone at 1 mol/L, and the etchant together with its waters at 1 mol/L, each in the continuum. That leaves out the coming together of HF and H₃O⁺ from a dilute bath, whose free energy is +21 kJ/mol by ωB97M-V at 1 mol/L, from three waters round each.", "cluster": {"centre": "Si3", "centre's_charge": 1.75, "centre's_neighbours": [{"atoms": "Si3–N2", "group": "NH(B), which leaves", "length_ang": 1.76, "bond_order": 0.67, "charge": -0.95, "hydrogen_bonds_accepted": 0}, {"atoms": "Si3–N4", "group": "NH₂", "length_ang": 1.72, "bond_order": 0.81, "charge": -1.06, "hydrogen_bonds_accepted": 0, "angle_from_the_leaving_atom": 102}, {"atoms": "Si3–N5", "group": "NH₂", "length_ang": 1.714, "bond_order": 0.81, "charge": -1.05, "hydrogen_bonds_accepted": 0, "angle_from_the_leaving_atom": 105}, {"atoms": "Si3–N6", "group": "NH₂", "length_ang": 1.712, "bond_order": 0.83, "charge": -1.05, "hydrogen_bonds_accepted": 0, "angle_from_the_leaving_atom": 119}], "highest_filled_eV": -9.312, "lowest_empty_eV": 0.822}, "etchant_with_its_waters": {"molecules": "HF + H₃O⁺ + 3 H₂O", "highest_filled_eV": -12.274, "imaginary_modes_counted_as_real_per_cm": ["30i"]}}, "mechanism": "associative: the centre takes a new group, and the bond breaks afterwards", "lowest_path_found": [{"point": "the reactants' complex", "molecules": "BSiH₁₁N₄²⁺ + F⁻ + 4 H₂O", "free_energy_at_25_C_kJ_per_mol": {"ωB97M-V": -26.1, "PBE0-D3(BJ)": -33.9, "r²SCAN-D4": -29.9, "LC-ωPBE-D3(BJ)": -32.1, "ωB97M-V in C-PCM": -29.2}, "energy_without_thermal_terms_by_ωB97M-V_kJ_per_mol": -98.6, "centre": "Si3", "centre's_charge": 1.83, "centre's_neighbours": [{"atoms": "Si3–N2", "group": "NH(B), which leaves", "length_ang": 1.707, "bond_order": 0.8, "charge": -0.97, "hydrogen_bonds_accepted": 0}, {"atoms": "Si3–N4", "group": "NH₃", "length_ang": 1.795, "bond_order": 0.64, "charge": -0.83, "hydrogen_bonds_accepted": 0, "angle_from_the_leaving_atom": 113}, {"atoms": "Si3–N5", "group": "NH₃", "length_ang": 1.811, "bond_order": 0.6, "charge": -0.82, "hydrogen_bonds_accepted": 0, "angle_from_the_leaving_atom": 105}, {"atoms": "Si3–N6", "group": "NH₂", "length_ang": 1.665, "bond_order": 0.95, "charge": -1.03, "hydrogen_bonds_accepted": 0, "angle_from_the_leaving_atom": 115}]}, {"point": "saddle 1", "what": "Between the two ends of its descents, Si3–O11 forms.", "unstable_mode_per_cm": "58i", "that_mode_mostly_changes": ["Si3–O11"], "free_energy_at_25_C_kJ_per_mol": {"ωB97M-V": -20.7, "PBE0-D3(BJ)": -21.8, "r²SCAN-D4": -20.7, "LC-ωPBE-D3(BJ)": -23.6, "ωB97M-V in C-PCM": -27.0}, "energy_without_thermal_terms_by_ωB97M-V_kJ_per_mol": -91.9, "centre": "Si3", "centre's_charge": 1.81, "centre's_neighbours": [{"atoms": "Si3–N2", "group": "NH(B), which leaves", "length_ang": 1.703, "bond_order": 0.79, "charge": -0.97, "hydrogen_bonds_accepted": 0}, {"atoms": "Si3–N4", "group": "NH₃", "length_ang": 1.808, "bond_order": 0.61, "charge": -0.81, "hydrogen_bonds_accepted": 0, "angle_from_the_leaving_atom": 107}, {"atoms": "Si3–N5", "group": "NH₃", "length_ang": 1.828, "bond_order": 0.6, "charge": -0.8, "hydrogen_bonds_accepted": 0, "angle_from_the_leaving_atom": 107}, {"atoms": "Si3–N6", "group": "NH₂", "length_ang": 1.664, "bond_order": 0.96, "charge": -1.02, "hydrogen_bonds_accepted": 0, "angle_from_the_leaving_atom": 120}, {"atoms": "Si3–O11", "group": "OH₂", "length_ang": 2.845, "bond_order": 0.06, "charge": -0.8, "hydrogen_bonds_accepted": 0, "angle_from_the_leaving_atom": 79}]}, {"point": "intermediate 1", "what": "an adduct", "molecules": "BSiH₁₃N₄O²⁺ + F⁻ + 3 H₂O", "free_energy_at_25_C_kJ_per_mol": {"ωB97M-V": -43.5, "PBE0-D3(BJ)": -46.0, "r²SCAN-D4": -48.5, "LC-ωPBE-D3(BJ)": -50.7, "ωB97M-V in C-PCM": -39.0}, "energy_without_thermal_terms_by_ωB97M-V_kJ_per_mol": -130.8, "centre": "Si3", "centre's_charge": 1.75, "centre's_neighbours": [{"atoms": "Si3–N2", "group": "NH(B), which leaves", "length_ang": 1.747, "bond_order": 0.71, "charge": -0.95, "hydrogen_bonds_accepted": 0}, {"atoms": "Si3–N4", "group": "NH₃", "length_ang": 1.849, "bond_order": 0.57, "charge": -0.8, "hydrogen_bonds_accepted": 0, "angle_from_the_leaving_atom": 111}, {"atoms": "Si3–N5", "group": "NH₃", "length_ang": 1.924, "bond_order": 0.5, "charge": -0.77, "hydrogen_bonds_accepted": 0, "angle_from_the_leaving_atom": 94}, {"atoms": "Si3–N6", "group": "NH₂", "length_ang": 1.692, "bond_order": 0.91, "charge": -1.02, "hydrogen_bonds_accepted": 0, "angle_from_the_leaving_atom": 129}, {"atoms": "Si3–O11", "group": "OH₂", "length_ang": 1.9, "bond_order": 0.41, "charge": -0.71, "hydrogen_bonds_accepted": 0, "angle_from_the_leaving_atom": 90}]}, {"point": "saddle 2", "what": "Between the two ends of its descents, H25 moves from O11 to O8.", "unstable_mode_per_cm": "494i", "that_mode_mostly_changes": ["O11–H25", "O8–H25"], "free_energy_at_25_C_kJ_per_mol": {"ωB97M-V": -46.8, "PBE0-D3(BJ)": -51.9, "r²SCAN-D4": -56.7, "LC-ωPBE-D3(BJ)": -55.7, "ωB97M-V in C-PCM": -46.5}, "energy_without_thermal_terms_by_ωB97M-V_kJ_per_mol": -126.5, "note": "By ωB97M-V, with the thermal terms, it lies under a neighbouring minimum, and so is no barrier from that side.", "centre": "Si3", "centre's_charge": 1.75, "centre's_neighbours": [{"atoms": "Si3–N2", "group": "NH(B), which leaves", "length_ang": 1.752, "bond_order": 0.7, "charge": -0.95, "hydrogen_bonds_accepted": 0}, {"atoms": "Si3–N4", "group": "NH₃", "length_ang": 1.864, "bond_order": 0.55, "charge": -0.8, "hydrogen_bonds_accepted": 0, "angle_from_the_leaving_atom": 111}, {"atoms": "Si3–N5", "group": "NH₃", "length_ang": 1.974, "bond_order": 0.46, "charge": -0.78, "hydrogen_bonds_accepted": 0, "angle_from_the_leaving_atom": 89}, {"atoms": "Si3–N6", "group": "NH₂", "length_ang": 1.697, "bond_order": 0.9, "charge": -1.02, "hydrogen_bonds_accepted": 0, "angle_from_the_leaving_atom": 129}, {"atoms": "Si3–O11", "group": "OH", "length_ang": 1.796, "bond_order": 0.5, "charge": -0.77, "hydrogen_bonds_accepted": 1, "angle_from_the_leaving_atom": 92}], "other_changing_bonds": [{"atoms": "O8–H25", "length_ang": 1.196, "bond_order": 0.43}, {"atoms": "O11–H25", "length_ang": 1.215, "bond_order": 0.41}]}, {"point": "intermediate 2", "what": "an adduct", "molecules": "BSiH₁₂N₄O⁺ + HF + 3 H₂O", "free_energy_at_25_C_kJ_per_mol": {"ωB97M-V": -93.6, "PBE0-D3(BJ)": -95.1, "r²SCAN-D4": -98.7, "LC-ωPBE-D3(BJ)": -98.0, "ωB97M-V in C-PCM": -98.8}, "energy_without_thermal_terms_by_ωB97M-V_kJ_per_mol": -176.7, "centre": "Si3", "centre's_charge": 1.76, "centre's_neighbours": [{"atoms": "Si3–N2", "group": "NH(B), which leaves", "length_ang": 1.756, "bond_order": 0.69, "charge": -0.95, "hydrogen_bonds_accepted": 0}, {"atoms": "Si3–N4", "group": "NH₃", "length_ang": 1.969, "bond_order": 0.45, "charge": -0.76, "hydrogen_bonds_accepted": 0, "angle_from_the_leaving_atom": 90}, {"atoms": "Si3–N5", "group": "NH₃", "length_ang": 1.972, "bond_order": 0.45, "charge": -0.76, "hydrogen_bonds_accepted": 0, "angle_from_the_leaving_atom": 92}, {"atoms": "Si3–N6", "group": "NH₂", "length_ang": 1.733, "bond_order": 0.79, "charge": -1.01, "hydrogen_bonds_accepted": 1, "angle_from_the_leaving_atom": 124}, {"atoms": "Si3–O11", "group": "OH", "length_ang": 1.67, "bond_order": 0.71, "charge": -0.88, "hydrogen_bonds_accepted": 1, "angle_from_the_leaving_atom": 116}]}, {"point": "saddle 3", "what": "Between the two ends of its descents, H25 moves from F7 to O10 and H28 moves from O10 to N6.", "unstable_mode_per_cm": "921i", "that_mode_mostly_changes": ["N6–H28", "O10–H28"], "free_energy_at_25_C_kJ_per_mol": {"ωB97M-V": -70.4, "PBE0-D3(BJ)": -77.4, "r²SCAN-D4": -84.2, "LC-ωPBE-D3(BJ)": -78.4, "ωB97M-V in C-PCM": -71.9}, "energy_without_thermal_terms_by_ωB97M-V_kJ_per_mol": -158.9, "centre": "Si3", "centre's_charge": 1.77, "centre's_neighbours": [{"atoms": "Si3–N2", "group": "NH(B), which leaves", "length_ang": 1.744, "bond_order": 0.74, "charge": -0.94, "hydrogen_bonds_accepted": 0}, {"atoms": "Si3–N4", "group": "NH₃", "length_ang": 1.944, "bond_order": 0.47, "charge": -0.75, "hydrogen_bonds_accepted": 0, "angle_from_the_leaving_atom": 94}, {"atoms": "Si3–N5", "group": "NH₃", "length_ang": 1.98, "bond_order": 0.45, "charge": -0.77, "hydrogen_bonds_accepted": 0, "angle_from_the_leaving_atom": 91}, {"atoms": "Si3–N6", "group": "NH₂", "length_ang": 1.795, "bond_order": 0.66, "charge": -0.91, "hydrogen_bonds_accepted": 1, "angle_from_the_leaving_atom": 121}, {"atoms": "Si3–O11", "group": "OH", "length_ang": 1.655, "bond_order": 0.75, "charge": -0.9, "hydrogen_bonds_accepted": 1, "angle_from_the_leaving_atom": 122}], "other_changing_bonds": [{"atoms": "N6–H28", "length_ang": 1.33, "bond_order": 0.4}, {"atoms": "F7–H25", "length_ang": 1.465, "bond_order": 0.19}, {"atoms": "O10–H25", "length_ang": 1.031, "bond_order": 0.65}, {"atoms": "O10–H28", "length_ang": 1.195, "bond_order": 0.44}]}, {"point": "intermediate 3", "what": "an adduct", "molecules": "BSiH₁₃N₄O²⁺ + F⁻ + 3 H₂O", "free_energy_at_25_C_kJ_per_mol": {"ωB97M-V": -94.0, "PBE0-D3(BJ)": -93.2, "r²SCAN-D4": -95.2, "LC-ωPBE-D3(BJ)": -99.0, "ωB97M-V in C-PCM": -98.4}, "energy_without_thermal_terms_by_ωB97M-V_kJ_per_mol": -182.1, "centre": "Si3", "centre's_charge": 1.78, "centre's_neighbours": [{"atoms": "Si3–N2", "group": "NH(B), which leaves", "length_ang": 1.739, "bond_order": 0.75, "charge": -0.95, "hydrogen_bonds_accepted": 0}, {"atoms": "Si3–N4", "group": "NH₃", "length_ang": 1.847, "bond_order": 0.57, "charge": -0.81, "hydrogen_bonds_accepted": 0, "angle_from_the_leaving_atom": 116}, {"atoms": "Si3–N5", "group": "NH₃", "length_ang": 1.97, "bond_order": 0.47, "charge": -0.77, "hydrogen_bonds_accepted": 0, "angle_from_the_leaving_atom": 91}, {"atoms": "Si3–N6", "group": "NH₃", "length_ang": 1.924, "bond_order": 0.49, "charge": -0.77, "hydrogen_bonds_accepted": 0, "angle_from_the_leaving_atom": 95}, {"atoms": "Si3–O11", "group": "OH", "length_ang": 1.644, "bond_order": 0.78, "charge": -0.92, "hydrogen_bonds_accepted": 0, "angle_from_the_leaving_atom": 125}]}, {"point": "saddle 4", "what": "Between the two ends of its descents, Si3–F7 forms.", "unstable_mode_per_cm": "118i", "that_mode_mostly_changes": ["Si3–F7"], "free_energy_at_25_C_kJ_per_mol": {"ωB97M-V": -80.0, "PBE0-D3(BJ)": -74.0, "r²SCAN-D4": -80.0, "LC-ωPBE-D3(BJ)": -83.4, "ωB97M-V in C-PCM": -81.4}, "energy_without_thermal_terms_by_ωB97M-V_kJ_per_mol": -168.4, "centre": "Si3", "centre's_charge": 1.77, "centre's_neighbours": [{"atoms": "Si3–N2", "group": "NH(B), which leaves", "length_ang": 1.745, "bond_order": 0.7, "charge": -0.95, "hydrogen_bonds_accepted": 0}, {"atoms": "Si3–N4", "group": "NH₃", "length_ang": 1.887, "bond_order": 0.54, "charge": -0.77, "hydrogen_bonds_accepted": 0, "angle_from_the_leaving_atom": 103}, {"atoms": "Si3–N5", "group": "NH₃", "length_ang": 1.935, "bond_order": 0.49, "charge": -0.76, "hydrogen_bonds_accepted": 0, "angle_from_the_leaving_atom": 96}, {"atoms": "Si3–N6", "group": "NH₃", "length_ang": 1.927, "bond_order": 0.49, "charge": -0.76, "hydrogen_bonds_accepted": 0, "angle_from_the_leaving_atom": 98}, {"atoms": "Si3–F7", "group": "F", "length_ang": 2.667, "bond_order": 0.09, "charge": -0.71, "hydrogen_bonds_accepted": 2, "angle_from_the_leaving_atom": 168}, {"atoms": "Si3–O11", "group": "OH", "length_ang": 1.654, "bond_order": 0.77, "charge": -0.92, "hydrogen_bonds_accepted": 0, "angle_from_the_leaving_atom": 109}]}, {"point": "intermediate 4", "what": "an adduct", "molecules": "BSiH₁₃N₄OF⁺ + 3 H₂O", "free_energy_at_25_C_kJ_per_mol": {"ωB97M-V": -166.0, "PBE0-D3(BJ)": -160.0, "r²SCAN-D4": -164.5, "LC-ωPBE-D3(BJ)": -167.5, "ωB97M-V in C-PCM": -176.6}, "energy_without_thermal_terms_by_ωB97M-V_kJ_per_mol": -258.4, "centre": "Si3", "centre's_charge": 1.79, "centre's_neighbours": [{"atoms": "Si3–N2", "group": "NH(B), which leaves", "length_ang": 1.815, "bond_order": 0.61, "charge": -0.92, "hydrogen_bonds_accepted": 0}, {"atoms": "Si3–N4", "group": "NH₃", "length_ang": 1.956, "bond_order": 0.47, "charge": -0.76, "hydrogen_bonds_accepted": 0, "angle_from_the_leaving_atom": 177}, {"atoms": "Si3–N5", "group": "NH₃", "length_ang": 1.948, "bond_order": 0.46, "charge": -0.76, "hydrogen_bonds_accepted": 0, "angle_from_the_leaving_atom": 92}, {"atoms": "Si3–N6", "group": "NH₃", "length_ang": 1.968, "bond_order": 0.45, "charge": -0.75, "hydrogen_bonds_accepted": 0, "angle_from_the_leaving_atom": 90}, {"atoms": "Si3–F7", "group": "F", "length_ang": 1.704, "bond_order": 0.5, "charge": -0.65, "hydrogen_bonds_accepted": 0, "angle_from_the_leaving_atom": 91}, {"atoms": "Si3–O11", "group": "OH", "length_ang": 1.722, "bond_order": 0.6, "charge": -0.9, "hydrogen_bonds_accepted": 1, "angle_from_the_leaving_atom": 97}]}, {"point": "saddle 5", "what": "Between the two ends of its descents, Si3–N2 breaks, H22 moves from N4 to O9 and H25 moves from O9 to N2.", "unstable_mode_per_cm": "91i", "that_mode_mostly_changes": ["N2–Si3"], "free_energy_at_25_C_kJ_per_mol": {"ωB97M-V": -47.7, "PBE0-D3(BJ)": -44.8, "r²SCAN-D4": -54.0, "LC-ωPBE-D3(BJ)": -49.7, "ωB97M-V in C-PCM": -46.4}, "energy_without_thermal_terms_by_ωB97M-V_kJ_per_mol": -133.6, "centre": "Si3", "centre's_charge": 1.84, "centre's_neighbours": [{"atoms": "Si3–N2", "group": "NH₂(B), which leaves", "length_ang": 2.503, "bond_order": 0.17, "charge": -0.81, "hydrogen_bonds_accepted": 0}, {"atoms": "Si3–N4", "group": "NH₃", "length_ang": 1.873, "bond_order": 0.56, "charge": -0.8, "hydrogen_bonds_accepted": 0, "angle_from_the_leaving_atom": 84}, {"atoms": "Si3–N5", "group": "NH₃", "length_ang": 1.92, "bond_order": 0.51, "charge": -0.76, "hydrogen_bonds_accepted": 0, "angle_from_the_leaving_atom": 81}, {"atoms": "Si3–N6", "group": "NH₃", "length_ang": 1.885, "bond_order": 0.54, "charge": -0.79, "hydrogen_bonds_accepted": 0, "angle_from_the_leaving_atom": 85}, {"atoms": "Si3–F7", "group": "F", "length_ang": 1.664, "bond_order": 0.56, "charge": -0.61, "hydrogen_bonds_accepted": 0, "angle_from_the_leaving_atom": 80}, {"atoms": "Si3–O11", "group": "OH", "length_ang": 1.669, "bond_order": 0.7, "charge": -0.93, "hydrogen_bonds_accepted": 0, "angle_from_the_leaving_atom": 177}], "other_changing_bonds": [{"atoms": "N4–H22", "length_ang": 1.103, "bond_order": 0.66}, {"atoms": "O9–H22", "length_ang": 1.519, "bond_order": 0.21}]}, {"point": "the products' complex", "molecules": "SiH₉N₃OF⁺ + BH₄N + 3 H₂O", "free_energy_at_25_C_kJ_per_mol": {"ωB97M-V": -166.9, "PBE0-D3(BJ)": -159.9, "r²SCAN-D4": -166.8, "LC-ωPBE-D3(BJ)": -163.3, "ωB97M-V in C-PCM": -176.9}, "energy_without_thermal_terms_by_ωB97M-V_kJ_per_mol": -251.6, "centre": "Si3", "centre's_charge": 1.85, "centre's_neighbours": [{"atoms": "Si3–N2", "group": "NH₂(B), which leaves", "length_ang": 3.851, "bond_order": 0, "charge": -0.78, "hydrogen_bonds_accepted": 0}, {"atoms": "Si3–N4", "group": "NH₃", "length_ang": 1.942, "bond_order": 0.47, "charge": -0.77, "hydrogen_bonds_accepted": 0}, {"atoms": "Si3–N5", "group": "NH₂", "length_ang": 1.723, "bond_order": 0.8, "charge": -1.02, "hydrogen_bonds_accepted": 1}, {"atoms": "Si3–N6", "group": "NH₃", "length_ang": 1.947, "bond_order": 0.46, "charge": -0.76, "hydrogen_bonds_accepted": 0}, {"atoms": "Si3–F7", "group": "F", "length_ang": 1.642, "bond_order": 0.58, "charge": -0.6, "hydrogen_bonds_accepted": 0}, {"atoms": "Si3–O11", "group": "OH", "length_ang": 1.642, "bond_order": 0.76, "charge": -0.92, "hydrogen_bonds_accepted": 1}]}], "net_reaction": {"about": "That bond's reaction with the neutral reagent, between separate molecules in the continuum with no explicit water, each at 1 mol/L but for water, which is pure. Against eight measured equilibria, ωB97M-V's net reactions are 28 kJ/mol (109%) too favourable for the four in which HF replaces a borate's OH, and 6 (47%) off on average for the rest. Against the NBS tables (Wagman et al., J. Phys. Chem. Ref. Data 11, Suppl. 2, 1982), ωB97M-V in SMD hydrates a lone HF 14 kJ/mol (43%) too weakly, and a water 4 kJ/mol (16%) too strongly, which by itself makes the side with HF too high.", "smiles": "BN[Si](N)(N)N + F >> BN + N[Si](N)(N)F", "free_energy_at_25_C_kJ_per_mol": {"ωB97M-V": -103.5, "PBE0-D3(BJ)": -99.4, "r²SCAN-D4": -107.2, "LC-ωPBE-D3(BJ)": -101.6, "CCSD(T)": -100.2, "ωB97M-V in C-PCM": -104.1}, "energy_without_thermal_terms_by_ωB97M-V_kJ_per_mol": -95.3}, "other_saddles_or_held_points": {"about": "These are the structures' own B3LYP-D4 energies, with no thermal terms, above the reactants' complex. None is on the paths above.", "list": [{"between": ["intermediate 4", "a side reaction's product"], "is_a_saddle": true, "energy_kJ_per_mol": -24.1, "changing_bonds_ang": ["B–F 1.67", "N–H 1.28", "O–H 1.23"]}, {"between": ["the products' complex", "a side reaction's product"], "is_a_saddle": true, "energy_kJ_per_mol": 10.4, "changing_bonds_ang": ["B–F 3.06", "N–Si 2.87", "N–H 1.10", "O–H 1.52"]}]}, "starts_in_the_search": 8293, "series": ["Si(NH₂)₃ bound to N, in which what changes is the group that leaves", "Si(NH₂)₃–NHBH₂ with each etchant"], "structures_ang": {"the separate cluster": ["B -1.792 -0.699 -1.398", "N -0.487 -0.235 -1.204", "Si 0.379 0.171 0.274", "N 2.017 0.175 -0.251", "N -0.221 -0.926 1.448", "N 0.152 1.717 0.974", "H -2.210 -0.870 -2.523", "H -2.507 -0.931 -0.450", "H 0.040 -0.042 -2.057", "H 2.358 -0.573 -0.852", "H 2.746 0.465 0.398", "H -0.386 -1.901 1.210", "H 0.069 -0.834 2.419", "H 0.546 2.546 0.536", "H -0.705 1.938 1.475"], "the reactants' complex": ["B 3.834 0.445 0.773", "N 2.535 -0.102 0.895", "Si 1.052 0.698 0.624", "N 0.516 0.608 -1.086", "N -0.188 -0.350 1.426", "N 1.037 2.303 1.067", "F -0.153 -1.771 -1.851", "O -2.742 0.196 0.419", "O -2.721 -1.729 -1.448", "O 0.223 -2.923 0.445", "O -1.770 2.241 -1.106", "H 3.960 1.606 0.476", "H 4.791 -0.262 0.966", "H 2.483 -1.096 1.129", "H -0.329 1.219 -1.243", "H 0.251 -0.389 -1.423", "H -0.143 -0.282 2.451", "H -0.048 -1.370 1.176", "H 0.365 2.972 0.694", "H 1.533 2.656 1.883", "H -1.177 -0.114 1.146", "H 1.246 0.951 -1.724", "H -3.536 0.161 0.972", "H -2.835 -0.530 -0.260", "H -2.261 2.329 -1.937", "H -1.747 -1.761 -1.667", "H 0.135 -2.602 -0.495", "H 1.140 -3.222 0.534", "H -3.164 -1.487 -2.275", "H -2.290 1.603 -0.561"], "saddle 1": ["B -0.981 -0.238 2.436", "N -0.506 -0.158 1.111", "Si 0.876 0.692 0.594", "N 0.875 0.628 -1.212", "N 2.325 -0.375 0.917", "N 1.288 2.142 1.300", "F 0.352 -1.733 -2.131", "O -3.231 0.857 -1.237", "O -1.985 -1.573 -1.048", "O 1.848 -2.799 -0.302", "O -1.185 2.429 -0.317", "H -0.399 0.347 3.318", "H -1.963 -0.899 2.672", "H -1.040 -0.683 0.402", "H 0.144 1.271 -1.551", "H 0.665 -0.353 -1.626", "H 2.464 -0.536 1.924", "H 3.210 0.014 0.563", "H 0.665 2.944 1.310", "H 2.215 2.339 1.670", "H 2.210 -1.336 0.471", "H 1.762 0.945 -1.624", "H -4.003 0.834 -0.652", "H -2.843 -0.052 -1.189", "H -1.970 1.923 -0.644", "H -2.433 -2.430 -0.995", "H 2.630 -3.210 -0.702", "H 1.285 -2.490 -1.067", "H -1.125 -1.729 -1.531", "H -1.149 3.230 -0.860"], "intermediate 1": ["B 0.128 -0.595 2.478", "N -0.290 0.116 1.341", "Si 0.568 1.123 0.201", "N 0.502 0.412 -1.504", "N 2.244 0.217 0.471", "N 1.280 2.637 0.452", "F -0.109 -2.122 -1.445", "O -3.014 0.690 -1.084", "O -2.491 -1.851 -0.514", "O 1.903 -2.611 0.115", "O -1.051 2.006 -0.258", "H 1.288 -0.630 2.804", "H -0.700 -1.167 3.147", "H -1.301 0.106 1.201", "H -0.182 0.874 -2.113", "H 0.248 -0.634 -1.498", "H 2.619 0.380 1.412", "H 2.970 0.536 -0.179", "H 0.786 3.519 0.347", "H 2.233 2.764 0.780", "H 2.172 -0.820 0.366", "H 1.401 0.485 -1.995", "H -3.113 0.774 -2.045", "H -2.852 -0.285 -0.908", "H -1.388 2.638 0.401", "H -1.573 -2.019 -0.881", "H 1.096 -2.510 -0.463", "H 1.578 -3.005 0.939", "H -3.070 -2.490 -0.955", "H -1.881 1.462 -0.613"], "saddle 2": ["B -1.370 -0.218 2.128", "N -0.280 -0.308 1.250", "Si 0.643 0.963 0.475", "N 0.918 0.598 -1.331", "N 2.292 -0.070 0.808", "N 1.369 2.336 1.160", "F 0.069 -1.822 -1.903", "O -2.879 0.855 -0.760", "O -2.405 -1.603 -1.335", "O 1.779 -2.748 -0.180", "O -0.853 1.869 0.064", "H -1.866 0.851 2.389", "H -1.800 -1.228 2.638", "H 0.100 -1.249 1.149", "H 0.405 1.248 -1.936", "H 0.573 -0.382 -1.591", "H 2.470 -0.143 1.816", "H 3.132 0.353 0.399", "H 0.870 3.209 1.303", "H 2.305 2.357 1.553", "H 2.239 -1.047 0.451", "H 1.900 0.645 -1.624", "H -3.546 0.863 -0.053", "H -2.705 -0.131 -0.993", "H -1.874 1.352 -0.343", "H -2.907 -1.900 -2.109", "H 2.488 -3.209 -0.650", "H 1.125 -2.479 -0.883", "H -1.434 -1.718 -1.576", "H -0.760 2.756 -0.317"], "intermediate 2": ["B 0.922 3.731 -0.230", "N -0.033 2.709 -0.158", "Si 0.189 0.973 -0.018", "N -1.206 0.892 1.369", "N 1.565 0.958 -1.431", "N 1.315 0.223 1.065", "F 0.810 -1.892 -2.073", "O -1.078 -3.431 1.170", "O -2.791 -1.675 -0.031", "O 1.209 -2.471 0.187", "O -0.815 0.033 -0.966", "H 0.567 4.887 -0.221", "H 2.099 3.461 -0.291", "H -0.998 3.031 -0.068", "H -0.998 1.488 2.176", "H -2.123 1.189 1.017", "H 1.827 0.004 -1.708", "H 1.221 1.419 -2.279", "H 2.314 0.373 0.926", "H 1.121 0.218 2.066", "H -3.287 -2.030 -0.784", "H -1.281 -4.340 0.901", "H -1.759 -2.865 0.724", "H 2.429 1.446 -1.172", "H 0.998 -2.210 -1.052", "H -1.340 -0.060 1.728", "H 0.375 -2.879 0.564", "H 1.278 -1.571 0.612", "H -2.148 -1.039 -0.421", "H -0.382 -0.572 -1.602"], "saddle 3": ["B -0.496 3.498 0.766", "N 0.271 2.605 -0.006", "Si 0.356 0.866 -0.118", "N -0.898 0.566 1.336", "N 1.660 0.994 -1.603", "N 1.590 -0.060 0.799", "F 0.828 -1.681 -2.295", "O -1.078 -2.612 1.249", "O -2.841 -1.548 -0.530", "O 1.284 -2.439 0.023", "O -0.647 0.000 -1.109", "H -0.332 4.685 0.609", "H -1.303 3.109 1.570", "H 0.906 3.088 -0.643", "H -0.650 1.011 2.225", "H -1.842 0.893 1.105", "H 1.817 0.052 -1.995", "H 1.293 1.557 -2.378", "H 2.563 0.198 0.612", "H 1.484 -0.057 1.817", "H -3.054 -2.063 -1.322", "H -1.392 -3.384 1.744", "H -1.803 -2.380 0.614", "H 2.575 1.391 -1.363", "H 1.101 -2.256 -0.975", "H -0.985 -0.444 1.518", "H 0.405 -2.669 0.440", "H 1.483 -1.335 0.434", "H -2.124 -0.929 -0.809", "H -0.170 -0.653 -1.713"], "intermediate 3": ["B 1.042 2.220 2.488", "N 1.271 1.384 1.376", "Si 0.232 0.671 0.178", "N -0.402 -1.026 0.541", "N 1.776 -0.209 -0.672", "N -1.395 1.390 0.913", "F -1.692 -1.722 -1.640", "O 2.003 -2.535 1.124", "O -3.386 0.076 -0.763", "O 0.074 -0.568 -3.115", "O -0.178 1.372 -1.252", "H 1.992 2.575 3.145", "H -0.064 2.583 2.792", "H 2.260 1.170 1.250", "H -0.908 -1.409 -0.323", "H 0.357 -1.693 0.784", "H 2.494 0.474 -0.939", "H 2.231 -0.922 -0.084", "H -1.576 1.184 1.900", "H -1.432 2.410 0.820", "H 1.505 -0.676 -1.548", "H -1.079 -1.070 1.310", "H -2.194 1.014 0.360", "H 2.109 -3.436 0.782", "H -2.804 -0.614 -1.183", "H -3.674 0.645 -1.492", "H -0.006 0.856 -2.079", "H -0.669 -1.074 -2.675", "H -0.160 -0.486 -4.051", "H 2.274 -2.586 2.055"], "saddle 4": ["B 1.154 1.450 2.545", "N 1.257 1.345 1.154", "Si 0.194 0.548 0.022", "N -0.367 -0.993 0.955", "N 1.546 -0.603 -0.748", "N -1.458 1.362 0.589", "F -1.185 -1.120 -1.536", "O 2.186 -2.145 1.671", "O -3.460 -0.031 -0.992", "O -0.147 -0.066 -3.635", "O 0.113 1.452 -1.361", "H 2.012 2.022 3.176", "H 0.201 0.966 3.112", "H 2.085 1.768 0.731", "H -0.860 -1.582 0.265", "H 0.436 -1.530 1.334", "H 2.251 -0.058 -1.255", "H 2.043 -1.170 -0.043", "H -1.659 1.299 1.594", "H -1.434 2.361 0.360", "H 1.132 -1.253 -1.426", "H -1.007 -0.829 1.739", "H -2.278 0.966 0.083", "H 2.360 -3.097 1.726", "H -2.640 -0.502 -1.312", "H -3.776 0.481 -1.751", "H 0.128 1.017 -2.245", "H -0.650 -0.580 -2.943", "H -0.816 0.279 -4.244", "H 2.642 -1.758 2.435"], "intermediate 4": ["B 1.007 2.640 2.151", "N 0.278 1.465 2.284", "Si -0.424 0.309 1.076", "N -1.271 -0.955 -0.155", "N 1.201 -0.766 1.080", "N -2.139 1.273 1.133", "F -1.017 -0.698 2.317", "O 1.104 -1.919 -3.413", "O 0.269 0.629 -2.964", "O 0.792 -2.897 -0.903", "O 0.073 1.167 -0.332", "H 1.380 3.253 3.129", "H 1.291 3.082 1.055", "H 0.097 1.183 3.247", "H -1.595 -0.501 -1.014", "H -0.643 -1.721 -0.458", "H 1.190 -1.592 0.460", "H 1.408 -1.108 2.022", "H -1.993 2.258 0.893", "H -2.536 1.257 2.078", "H 2.001 -0.197 0.792", "H -2.085 -1.408 0.271", "H -2.875 0.932 0.506", "H 2.022 -1.859 -3.717", "H 0.171 0.819 -1.994", "H 0.812 -0.979 -3.278", "H 0.546 -3.833 -0.929", "H 0.944 -2.624 -1.845", "H -0.598 0.822 -3.351", "H 0.589 1.966 -0.140"], "saddle 5": ["B 1.216 -1.388 1.372", "N 1.631 -0.477 0.366", "Si -0.083 0.109 -1.361", "N 0.458 1.872 -1.032", "N -0.259 -1.803 -1.401", "N -1.261 0.228 0.107", "F 1.254 -0.090 -2.330", "O -1.920 -2.495 0.886", "O 1.826 2.185 1.179", "O -0.462 1.852 2.306", "O -1.278 0.420 -2.484", "H 1.308 -2.574 1.176", "H 0.730 -0.958 2.386", "H 2.288 -0.822 -0.334", "H -0.355 2.493 -0.958", "H 1.002 2.218 -1.828", "H -0.846 -2.222 -0.658", "H -0.698 -2.062 -2.292", "H -1.566 -0.680 0.501", "H -0.929 0.805 0.918", "H 0.640 -2.293 -1.380", "H 1.066 2.062 -0.131", "H -2.121 0.687 -0.218", "H -1.530 -2.911 1.671", "H 1.866 0.487 0.671", "H -1.012 0.430 -3.414", "H -0.969 2.677 2.283", "H 0.460 2.090 1.940", "H 2.375 2.980 1.215", "H -2.832 -2.821 0.846"], "the products' complex": ["B 0.261 -3.783 0.837", "N 0.393 -2.403 0.840", "Si -0.954 0.533 -1.255", "N -0.070 2.261 -1.182", "N -1.760 0.851 0.234", "N -1.898 -1.158 -1.452", "F -1.618 0.995 -2.684", "O 1.686 2.162 1.212", "O 0.067 0.313 2.400", "O 2.861 0.751 -0.796", "O 0.455 -0.302 -1.375", "H 0.003 -4.365 1.867", "H 0.403 -4.394 -0.199", "H 0.281 -1.821 1.668", "H 0.521 2.378 -0.340", "H -0.736 3.041 -1.191", "H -0.619 0.428 1.697", "H -1.874 1.812 0.552", "H -1.589 -1.656 -2.293", "H -1.729 -1.795 -0.665", "H -2.581 0.309 0.498", "H 0.544 2.405 -1.991", "H -2.915 -1.049 -1.535", "H 2.087 2.810 1.809", "H 0.603 -1.850 0.009", "H 1.342 0.114 -1.204", "H 2.600 1.262 0.009", "H 3.450 0.051 -0.477", "H -0.374 0.558 3.228", "H 1.162 1.542 1.779"]}, "run_times": ["search by a learned potential (OrbMol-v2) plus a model of solvation (30 atoms): 913 s on 32 vCPUs (AMD EPYC).", "convergence of saddles, with the descents to their ends, by B3LYP-D4 in C-PCM water, in PySCF, 7 runs (30 atoms): 489 to 2,593 s each on 8 vCPUs (AMD EPYC).", "relaxation of the lowest candidates by B3LYP-D4 in C-PCM water, in PySCF, 7 runs (30 atoms): 47 to 578 s each on 8 vCPUs (AMD EPYC, Intel Xeon).", "vibrations by B3LYP-D4 in C-PCM water, in PySCF, 11 runs (30 atoms): 750 to 1,320 s each on 16 vCPUs (AMD EPYC, Intel Xeon).", "search by a learned potential (OrbMol-v2) plus a model of solvation, 3 runs (11 to 15 atoms): 122 to 392 s each on 16 vCPUs (AMD EPYC).", "relaxation of the lowest candidates by B3LYP-D4 in C-PCM water, in PySCF, 5 runs (2 to 15 atoms): 12 to 173 s each on 4 vCPUs (AMD EPYC, Intel Xeon).", "vibrations by B3LYP-D4 in C-PCM water, in PySCF, 5 runs (2 to 15 atoms): 7 to 346 s each on 4 vCPUs (AMD EPYC).", "search by a learned potential (OrbMol-v2) plus a model of solvation, 2 runs (2 to 6 atoms): 11 to 15 s each on 4 vCPUs (AMD EPYC, Intel Xeon).", "def2-TZVPD single points in PySCF, in four functionals in SMD water, and in ωB97M-V also in C-PCM and a vacuum, 16 runs (2 to 30 atoms): 11 to 1,183 s each on 4 vCPUs (AMD EPYC, Intel Xeon)."]}